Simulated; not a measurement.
{"formula": "GaHCl2", "space_group": "C2/c", "property": "orbital make-up of the electronic states", "method": {"name": "r²SCAN+rVV10, with Löwdin's projections of the states", "program": "our DFT code", "known_error": "In our tests on 61 crystals, our DFT code and VASP agreed within 0.05 eV on a centre and 1 point on a share nine times in ten, but another choice of orbitals often changes a share by 10 to 60% of itself, and typically moves a centre by 0.1 eV, or by 0.3 for an early metal's d and 0.7 for a metal's p."}, "notes": ["Our DFT code projects the states on free atoms' orbitals, made orthogonal by Löwdin's method, and our own script averages over energy, so counts and shares are approximate.", "A shell's centre is the mean energy of the middle 80% of its filled states, over all its element's atoms, and its marks are the means around their 10% and 90% points. Its count includes its share of the bonds, so a formally empty shell has one too.", "Energies are from the valence-band top, and states are counted down to −12 eV, or −17 for Ga 4s, Ga 4p and Cl 3p. A shell may have gaps between its marks, so its centre is a mean and needn't be a level. Weight in a distant band can pull a mark far out, and the centre too.", "The shares of the highest filled and the lowest empty state are means over any states that are degenerate with them. Those within 0.3 eV can differ, since a flatter band nearby can outweigh that state.", "The rest of the states lies in shells that aren't named, such as most elements' outer s, or in no orbital, as between the atoms.", "The remaining notes are on the crystal's structure and ground state.", "In a crystal of molecules, the gap in r²SCAN+rVV10 was typically 35 to 45% narrower than by G₀W₀ in our tests."], "values": {"filled_shells": {"Ga 4s": {"electrons_per_atom": 1.0, "centre_eV": -5.61, "lower_mark_eV": -13.0, "upper_mark_eV": -2.6}, "Ga 4p": {"electrons_per_atom": 1.5, "centre_eV": null, "lower_mark_eV": null, "upper_mark_eV": -1.1}, "H 1s": {"electrons_per_atom": 1.0, "centre_eV": -1.85, "lower_mark_eV": -5.1, "upper_mark_eV": -0.2}, "Cl 3p": {"electrons_per_atom": 5.4, "centre_eV": -1.46, "lower_mark_eV": -3.9, "upper_mark_eV": -0.2}}, "shares_within_0.3_eV_of_the_valence_band_top_percent": {"Cl 3p": 85, "H 1s": 10, "Ga 4p": 2, "Ga 4s": 1, "the rest": 1}, "shares_within_0.3_eV_of_the_conduction_band_bottom_percent": {"Ga 4s": 44, "Cl 3p": 23, "Ga 4p": 12, "H 1s": 10, "the rest": 11}, "shares_of_the_highest_filled_state_percent": {"Cl 3p": 73, "H 1s": 20, "Ga 4p": 4, "Ga 4s": 2, "the rest": 2}, "shares_of_the_lowest_empty_state_percent": {"Ga 4s": 45, "Cl 3p": 21, "Ga 4p": 12, "H 1s": 10, "the rest": 11}}, "structure": {"cell": {"a": 6.146, "b": 11.772, "c": 9.641, "beta": 94.28}, "sites": [["Ga", "8f", 0.1993, 0.1294, 0.0793], ["H", "8f", 0.1209, 0.4454, 0.8542], ["Cl", "8f", 0.1515, 0.1096, 0.4214], ["Cl", "8f", 0.2415, 0.3197, 0.1474]], "relaxed_in": "r²SCAN+rVV10", "starting_structure": "a measured one from the Crystallography Open Database"}, "ground_state": {"method": "r²SCAN+rVV10", "program": "our DFT code", "energy_above_hull_meV_per_atom": 23, "magnetic_order": "none"}, "notes_on_the_results": {"notes": ["Part of Ga 4p lies far down, among the s bands, which pull its lower mark down to −14.5 eV, and can pull its centre too, which comes out at −4.81 eV, so neither is given as a value."]}, "run_times": {"this_property": ["Our DFT code, r²SCAN+rVV10 single point with density of states (16 atoms, 75 k-points, 600-point k-mesh for the density of states): 42 s on 16 vCPUs (AMD EPYC)."]}}